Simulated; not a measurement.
{"formula": "MgTaF6", "space_group": "P-1", "property": "band gap and magnetic moments under pressure", "method": {"name": "r²SCAN, from cells of slightly less and more volume with the shape and atoms relaxed, at 0 K", "program": "dft", "known_error": "In our tests of r²SCAN on nine mostly stiff crystals without moments, the gap's dE/d ln V was on average 1.0 eV from the measured one and its dE/dP 7 meV per GPa, though a soft crystal's error per GPa can be many times that, and those tests say nothing of a magnet's slopes."}, "notes": ["The slopes leave out spin–orbit coupling, which can change them.", "The remaining notes are on the crystal's structure and ground state.", "The magnetic orders were compared without spin–orbit coupling, which is strong on Ta, and can change which is lowest.", "r²SCAN can choose the wrong magnetic order, or give one to a crystal that really has none."], "caution": "Some of these results are doubtful; see the notes after them.", "structure": {"cell": {"a": 5.106, "b": 5.22, "c": 5.328, "alpha": 65.07, "beta": 66.1, "gamma": 64.24}, "sites": [["Mg", "1a", 0, 0, 0], ["Ta", "1h", 0.5, 0.5, 0.5], ["F", "2i", 0.1674, 0.3322, 0.7555], ["F", "2i", 0.257, 0.8575, 0.2579], ["F", "2i", 0.3267, 0.7474, 0.7621]], "relaxed_in": "r²SCAN", "starting_structure": "a calculated one from the Alexandria database"}, "values": {"gap_slope_with_pressure_meV_per_GPa": 13.9, "gap_slope_with_log_volume_eV": -0.17, "least_direct_gap_slope_with_log_volume_eV": -0.24, "log_moment_slope_with_log_volume": 0.02, "hydrostatic_bulk_modulus_GPa": 12.3}, "ground_state": {"method": "r²SCAN", "program": "dft", "energy_above_hull_meV_per_atom": 72, "band_gap_eV": 1.01, "band_gap_with_spin_orbit_eV": 0.94, "magnetic_order": "ferromagnetic", "kind_of_order_is_decided_in_this_method": false}, "notes_on_the_results": {"notes": ["With 2% less and more volume (steps of 0.02 in ln V), and the shape and atoms relaxed, in the same magnetic order, the pressure changes by +0.27 and −0.22 GPa, which is a bulk modulus of 12.3 GPa. Each 1% of volume changes a by 0.58%, b by 0.48% and c by 0.14%, and the angles too.", "The r²SCAN gap changes by +3 meV when squeezed and by −4 meV when stretched, so dE/d ln V is −0.17 eV and dE/dP is 13.9 meV per GPa.", "The least direct gap changes by +4 meV when squeezed and by −6 meV when stretched, so its dE/d ln V is −0.24 eV and its dE/dP is 19.6 meV per GPa.", "The integral of the spin density's size, which is 0.13 μB per atom, changes by −0.04% when squeezed and by +0.03% when stretched, so d ln m/d ln V is 0.02. The net moment doesn't change.", "A slope of under 1 eV in the volume is within the method's error, so even its sign is unsure.", "The remaining notes are on the crystal's structure and ground state.", "The magnetic order is undecided, since the lowest states are too close to rank with confidence.", "The gap depends on the order: in r²SCAN and on the same k-points, another state, with opposed spins and no net moment, has a gap that is 0.09 eV wider.", "Without a U, the gap in r²SCAN of a compound with moments on an open d shell can be several times too narrow."]}, "run_times": {"this_property": ["r²SCAN relaxation in a fixed cell, 9 runs (8 atoms, 392 k-points, spin-polarised): from 17 s (5 steps) to 37 s (4 steps) on 16 vCPUs, summing to 4.1 min.", "r²SCAN single point with band energies, 3 runs (8 atoms, 392 k-points, bands at 125 k-points, spin-polarised): 10 to 13 s each on 16 vCPUs, summing to 34 s.", "Together these used 75 vCPU-minutes."]}}